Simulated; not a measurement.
{"formula": "BaGa2O4", "space_group": "Cmc2_1", "property": "lattice thermal conductivity", "of": {"temperature_K": 600}, "method": {"name": "the phonons' Boltzmann equation with three-phonon, four-phonon and isotope scattering, and wave-like tunnelling between branches, on forces from r²SCAN", "program": "The DFT code, phono3py 4.13 and FourPhonon 1.3, with our own scripts for the force constants", "known_error": "In our test of r²SCAN near 300 K on 7 crystals with such strongly damped phonons, it was typically a factor of 1.4 from the measured value, and mostly too low."}, "notes": ["The crystal is taken as perfectly ordered, and any mixing of its elements on one kind of site, as in a solid solution, would usually lower the conductivity, and greatly if their masses differ widely.", "The conductivity is a mean over directions, for the perfect lattice as it is at 0 K, whether or not that survives to this temperature.", "The force constants were fitted to the forces in 70 randomly displaced supercells, with Born charges found by perturbation theory with r²SCAN.", "The strongest bonds set the cubic forces' share, which says little of a loosely held atom.", "The carriers' medians are weighted by the heat that each mode carries, and that of the free path needn't be the product of the other two. These medians follow whichever modes still carry the heat, so more scattering can raise them.", "Branches are counted from the lowest at each wavevector.", "The phonons' mesh has 210 wavevectors, and a listed mode's share of the heat is that of all its equivalent wavevectors together. The modes nearest Γ also stand for the longer waves that the mesh misses, so their shares, and those of the lowest frequencies, depend on the mesh. The four-phonon rates are sampled at random, so the lifetime and share of a mode that is scattered mostly that way can be far off.", "Tunnelling between branches is in the conductivity, and is left out of the shares of the heat and of the medians.", "The grains' walls are taken to scatter every phonon. The values by axis within one grain have the bulk crystal's tunnelling.", "An element's sites are numbered in the order in which the structure lists them.", "Wavevectors q are in the reciprocal axes of the conventional cell. After ≡ comes the shortest equivalent one.", "The remaining notes are on the crystal's structure and ground state.", "The gap in r²SCAN is typically 20 to 30% too narrow, by our tests."], "caution": "Some of these results are doubtful; see the notes after them.", "values": {"conductivity_W_per_m_K": 1.4, "conductivity_by_axis_W_per_m_K": {"a": 1.4, "b": 1.4, "c": 1.5}, "isotopically_pure_conductivity_W_per_m_K": 1.4, "conductivity_in_100_nm_grains_W_per_m_K": 1.2, "conductivity_by_axis_within_one_100_nm_grain_W_per_m_K": {"a": 1.2, "b": 1.2, "c": 1.3}, "frequency_below_which_heat_is_carried_in_100_nm_grains_cm-1": {"50%": 46, "90%": 201}, "percent_of_heat_by_the_lowest_three_branches_in_100_nm_grains": 73, "lattice_thermal_diffusivity_mm2_per_s": 0.57, "isochoric_heat_capacity_MJ_per_m3_K": 2.52, "heat_carriers": {"median_free_path_nm": 16, "median_speed_km_per_s": 2.4, "median_lifetime_ps": 6.0, "percent_of_heat_capacity_that_carries_half_the_heat": 0.44}, "frequency_below_which_heat_is_carried_cm-1": {"50%": 43, "90%": 162}, "percent_of_heat_by_frequency_cm-1": {"0 to 50": 65, "50 to 100": 21, "100 to 150": 3, "150 to 200": 2, "200 to 250": 2, "250 to 300": 1, "over 300": 5}, "percent_of_heat_by_branch": {"1": 25, "2": 30, "3": 24, "4": 2, "5": 2, "6": 1, "7 to 84": 17}, "modes_that_carry_the_most_heat": [{"branch": 3, "at": "q = (1/5, 0, 0)", "equivalent_wavevectors": 2, "frequency_cm-1": 34, "speed_km_per_s": 4.0, "lifetime_ps": 15, "percent_of_heat": 4.7}, {"branch": 2, "at": "q = (1/5, 1/3, 0)", "equivalent_wavevectors": 4, "frequency_cm-1": 26, "speed_km_per_s": 2.6, "lifetime_ps": 23, "percent_of_heat": 4.5}, {"branch": 3, "at": "q = (0, 1/3, 0)", "equivalent_wavevectors": 2, "frequency_cm-1": 31, "speed_km_per_s": 5.1, "lifetime_ps": 13, "percent_of_heat": 4.1}, {"branch": 2, "at": "q = (1/5, 1/3, 1/7)", "equivalent_wavevectors": 8, "frequency_cm-1": 36, "speed_km_per_s": 2.5, "lifetime_ps": 9.8, "percent_of_heat": 3.7}, {"branch": 3, "at": "q = (1/5, 1/3, 0)", "equivalent_wavevectors": 4, "frequency_cm-1": 45, "speed_km_per_s": 4.3, "lifetime_ps": 6.3, "percent_of_heat": 3.6}, {"branch": 3, "at": "q = (0, 0, 1/7)", "equivalent_wavevectors": 2, "frequency_cm-1": 47, "speed_km_per_s": 4.8, "lifetime_ps": 5.1, "percent_of_heat": 2.7}, {"branch": 1, "at": "q = (1/5, 0, 0)", "equivalent_wavevectors": 2, "frequency_cm-1": 19, "speed_km_per_s": 2.4, "lifetime_ps": 22, "percent_of_heat": 2.4}, {"branch": 2, "at": "q = (1/5, 0, 1/7)", "equivalent_wavevectors": 4, "frequency_cm-1": 32, "speed_km_per_s": 2.5, "lifetime_ps": 12, "percent_of_heat": 2.4}], "heat_capacity_weighted_anharmonic_linewidth_percent_of_frequency": 5.3, "cubic_forces_at_classical_thermal_displacements_percent_of_harmonic": 25, "four_phonon_percent_of_heat_carrying_phonons_scattering": 16, "tunnelling_percent_of_conductivity": 34}, "structure": {"cell": {"a": 8.51, "b": 18.835, "c": 5.337}, "sites": [["Ba", "4a", 0, 0.1195, 0], ["Ba", "4a", 0, 0.37, 0.4643], ["Ga", "8b", 0.2042, 0.2102, 0.4728], ["Ga", "8b", 0.216, 0.0442, 0.4935], ["O", "4a", 0, 0.0525, 0.4845], ["O", "4a", 0, 0.2205, 0.3655], ["O", "8b", 0.2101, 0.3732, 0.8515], ["O", "8b", 0.2116, 0.2107, 0.818], ["O", "8b", 0.2243, 0.4635, 0.324]], "relaxed_in": "r²SCAN", "starting_structure": "a guess, made by putting other elements into another crystal's structure, and relaxing or resizing it with learned potentials"}, "ground_state": {"method": "r²SCAN", "program": "dft", "energy_above_hull_meV_per_atom": 0, "magnetic_order": "none"}, "notes_on_the_results": {"notes": ["The conductivity would be 13% higher without four-phonon scattering, and unchanged in the relaxation-time approximation.", "Our own correction for the longest sound waves, which phono3py's mesh samples poorly, gives 13% of the conductivity.", "Tunnelling isn't calculated again for the mean values without four-phonon scattering, with one isotope of each element and in grains, but is held at 0.49 W/(m K).", "By the fitted force constants, the lowest optical mode at Γ is 70 cm⁻¹, moving the atoms mostly along c, with 96% of its kinetic energy on Ba (92% on Ba2); and the lowest mode of the waves that double the cell, at the zone-boundary point q = (1, 0, 0) ≡ (0, 1, 0), is 40 cm⁻¹, moving the atoms mostly along a, with 43% of its kinetic energy on Ga (38% on Ga1), 34% on Ba (21% on Ba1 and 13% on Ba2) and 23% on O (12% on O4).", "At 600 K its phonons are strongly damped. Heat then also shifts their frequencies, which is left out, and can change the value by a third or more.", "A separate calculation of its harmonic spectrum, by frozen waves, found no imaginary mode at its own wavevectors."]}, "run_times": {"this_property": ["Drawing of randomly displaced supercells: 4 s on 4 vCPUs (AMD EPYC).", "r²SCAN single point, 74 runs: from 9 s (84 atoms, 4 k-points) to 50 s (140 atoms, 6 k-points) on 16 vCPUs (AMD EPYC), summing to 27 min.", "r²SCAN DFPT permittivity and Born charges with their ground state (28 atoms, 24 k-points, further k-points of its own for the field's response): 22 s on 16 vCPUs (AMD EPYC).", "phono3py and FourPhonon, phonon Boltzmann transport with three-phonon scattering and randomly sampled four-phonon processes, after a fit of force constants to given forces (28 atoms, 210 three-phonon q-points): 6.8 min on 16 vCPUs (Intel Xeon).", "Together these used 9.1 vCPU-hours."]}}